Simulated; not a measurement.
{"material": "In(101) on VC(001) (rock salt structure)", "family": "metal films on conducting carbides and nitrides", "design": {"metal": "In(101)", "substrate": "VC(001)"}, "interface": "In(101) on VC(001) (rock salt structure)", "metal_structure": "body-centred tetragonal", "model": "A clean film on a clean face, at 0 K. It is strained to a common cell with at least six of its atoms to a layer, and never to a smaller one or a multiple of that, even where the two lattices match, so it usually meets the face at many different sites. The work of adhesion is the work to part them, or twice the metal's surface energy if that is less. The contact angle follows from it by the Young–Dupré equation.", "method": "r²SCAN+rVV10 with PAW at 450 eV, in the DFT code. The learned potential PET-MAD searched for the face's reconstruction and the film's placing, and DFT relaxed the lowest that it found, with the ceramic's lower half held and the film's outer layers rigid. There is no dipole correction. Each material's crystal and surface energy, and an insulator's band edges, were calculated once beforehand, and aren't among this design's timed runs.", "check_against_measurements": {"summary": "The work of adhesion was compared with published wetting, mostly read at second hand (Samsonov 1980, Xiao 1996, Nicholas 1998, Frage 2002, and others). Nearly all is of liquid drops, whose works were divided by 0.78, the median ratio of the liquids' measured tensions to the calculated surface energies. Only six pairs on these crystals were scored, too few for a verdict. Changes between Ag, Cu, Co and Ni on TiN were 0.89 J/m² off, against 1.68 for predicting none. The one change of substrate was 2.7 J/m² off, against a single doubtful angle for Co on ZrN, so the least change is supported only for a change of metal. On TiN and TiC, Ag, Cu, Co and Sn came out 0.5 to 1.2 J/m² too high. Pairs that reacted in the laboratory or were disputed were left out, though some are allowed here, such as Co on TiC. The angle was not scored, and the height is unchecked. Those six are all on the rock salt structure. Two that were found later, Cu on Mo₂C and Ag on Ti₂SnC, were missed by 0.1 and 0.2 J/m². The second was calculated to wet fully, so its value is just twice silver's surface energy. The other structures are unchecked, as are films of Sb, Bi and compounds.", "properties": {"work of adhesion": {"bar": "missed, with an error in a change of 1.30 J/m² where at most 0.45 was allowed, on 4 independent changes where 8 were needed", "least_change_taken_as_resolved": "1.5 J/m²"}}}, "work_of_adhesion_J_per_m2": 1.03, "work_to_part_J_per_m2": 1.25, "work_to_part_before_sides_relax_J_per_m2": 1.35, "work_to_part_by_PET_MAD_J_per_m2": 0.64, "contact_angle_degrees": 0, "metal_surface_energy_J_per_m2": 0.52, "ceramic_surface_energy_mean_of_both_faces_J_per_m2": 1.71, "first_layer_above_highest_ceramic_atom_angstrom": 2.47, "first_layer_to_nearest_ceramic_atom": {"In–C": {"least_angstrom": 2.41, "mean_angstrom": 2.61}, "In–V": {"least_angstrom": 3.09, "mean_angstrom": 3.15}}, "area_angstrom2": 85.6, "film_principal_strains": [0.0071, -0.0055], "angle_as_laid_between_film_shortest_in_plane_bond_and_face_shortest_repeat_degrees": 0.0, "k_mesh": [5, 2, 1], "structure_relaxed_by_PET_MAD": {"cell_angstrom": [[-5.852, 0.0, 0.0], [-2.926, -14.631, 0.0], [0.0, 0.0, 28.195]], "elements": ["C", "C", "C", "C", "C", "C", "C", "C", "C", "C", "V", "V", "V", "V", "V", "V", "V", "V", "V", "V", "C", "C", "C", "C", "C", "C", "C", "C", "C", "C", "V", "V", "V", "V", "V", "V", "V", "V", "V", "V", "C", "C", "C", "C", "C", "C", "C", "C", "C", "C", "V", "V", "V", "V", "V", "V", "V", "V", "V", "V", "C", "C", "C", "C", "C", "C", "C", "C", "C", "C", "V", "V", "V", "V", "V", "V", "V", "V", "V", "V", "In", "In", "In", "In", "In", "In", "In", "In", "In", "In", "In", "In", "In", "In", "In", "In", "In", "In", "In", "In", "In", "In", "In", "In", "In", "In", "In", "In", "In", "In", "In", "In", "In", "In", "In", "In"], "positions_angstrom": [[-4.39, -10.242, 5.5], [-4.39, -7.316, 5.5], [-4.39, -4.39, 5.5], [-4.39, -1.464, 5.5], [-7.316, -10.242, 5.5], [-1.464, -7.316, 5.5], [-1.464, -4.39, 5.5], [-1.464, -1.464, 5.5], [-4.39, -13.168, 5.5], [-7.316, -13.168, 5.5], [-5.853, -11.705, 5.676], [-5.853, -8.779, 5.676], [-5.853, -5.853, 5.676], [-5.853, -2.926, 5.676], [-2.927, -11.705, 5.676], [-2.927, -8.779, 5.676], [-2.927, -5.853, 5.676], [-2.927, -2.926, 5.676], [-2.927, -0.0, 5.676], [-0.0, -0.0, 5.676], [-5.852, -11.705, 7.616], [-5.852, -8.778, 7.616], [-5.852, -5.852, 7.616], [-5.852, -2.926, 7.616], [-2.926, -11.705, 7.616], [-2.926, -8.778, 7.616], [-2.926, -5.852, 7.616], [-2.926, -2.926, 7.616], [-2.926, 0.0, 7.616], [-0.0, 0.0, 7.616], [-4.389, -10.242, 7.616], [-4.389, -7.316, 7.616], [-4.389, -4.389, 7.616], [-4.389, -1.463, 7.616], [-7.316, -10.242, 7.616], [-1.463, -7.316, 7.616], [-1.463, -4.389, 7.616], [-1.463, -1.463, 7.616], [-4.389, -13.168, 7.616], [-7.316, -13.168, 7.616], [-4.39, -10.242, 9.679], [-4.39, -7.317, 9.679], [-4.391, -4.392, 9.678], [-4.39, -1.467, 9.678], [-7.317, -10.244, 9.678], [-1.464, -7.317, 9.679], [-1.464, -4.391, 9.68], [-1.464, -1.464, 9.678], [-4.39, -13.169, 9.679], [-7.317, -13.171, 9.679], [-5.86, -11.702, 9.648], [-5.863, -8.777, 9.649], [-5.863, -5.852, 9.65], [-5.86, -2.928, 9.648], [-2.924, -11.702, 9.645], [-2.92, -8.777, 9.652], [-2.92, -5.852, 9.654], [-2.924, -2.927, 9.652], [-2.929, -0.001, 9.646], [-0.002, -0.002, 9.645], [-5.855, -11.712, 11.84], [-5.855, -8.785, 11.841], [-5.855, -5.852, 11.846], [-5.855, -2.92, 11.841], [-2.929, -11.699, 11.847], [-2.929, -8.774, 11.84], [-2.929, -5.853, 11.824], [-2.929, -2.932, 11.841], [-2.928, -0.008, 11.846], [-0.002, 0.006, 11.842], [-4.38, -10.238, 11.62], [-4.374, -7.313, 11.623], [-4.376, -4.392, 11.621], [-4.382, -1.469, 11.619], [-7.328, -10.238, 11.622], [-1.481, -7.315, 11.628], [-1.482, -4.395, 11.628], [-1.473, -1.47, 11.621], [-4.389, -13.171, 11.62], [-7.319, -13.167, 11.62], [-11.665, -15.349, 14.271], [-8.741, -14.179, 14.248], [-11.679, -12.117, 14.239], [-11.684, -18.69, 14.35], [-8.758, -17.338, 14.224], [-11.68, -22.213, 14.35], [-14.603, -20.466, 14.221], [-8.756, -10.94, 14.278], [-14.605, -23.591, 14.219], [-9.234, -13.969, 17.307], [-6.302, -12.338, 17.3], [-9.248, -10.708, 17.318], [-9.291, -17.223, 17.288], [-12.184, -15.594, 17.312], [-9.323, -20.472, 17.266], [-12.248, -18.847, 17.358], [-9.281, -23.72, 17.282], [-12.243, -22.087, 17.358], [-11.414, -13.956, 19.996], [-8.488, -12.331, 19.996], [-11.414, -10.705, 19.996], [-11.414, -17.208, 19.996], [-8.488, -15.582, 19.996], [-11.414, -20.459, 19.996], [-8.488, -18.833, 19.996], [-11.414, -23.71, 19.996], [-8.488, -22.085, 19.996], [-10.249, -15.582, 22.695], [-7.323, -13.956, 22.695], [-10.249, -12.331, 22.695], [-10.249, -18.833, 22.695], [-13.175, -17.208, 22.695], [-10.249, -22.085, 22.695], [-13.175, -20.459, 22.695], [-7.323, -10.705, 22.695], [-13.175, -23.71, 22.695]]}, "structure_relaxed_by_DFT": {"cell_angstrom": [[-5.852, 0.0, 0.0], [-2.926, -14.631, 0.0], [0.0, 0.0, 28.195]], "elements": ["C", "C", "C", "C", "C", "C", "C", "C", "C", "C", "V", "V", "V", "V", "V", "V", "V", "V", "V", "V", "C", "C", "C", "C", "C", "C", "C", "C", "C", "C", "V", "V", "V", "V", "V", "V", "V", "V", "V", "V", "C", "C", "C", "C", "C", "C", "C", "C", "C", "C", "V", "V", "V", "V", "V", "V", "V", "V", "V", "V", "C", "C", "C", "C", "C", "C", "C", "C", "C", "C", "V", "V", "V", "V", "V", "V", "V", "V", "V", "V", "In", "In", "In", "In", "In", "In", "In", "In", "In", "In", "In", "In", "In", "In", "In", "In", "In", "In", "In", "In", "In", "In", "In", "In", "In", "In", "In", "In", "In", "In", "In", "In", "In", "In", "In", "In"], "positions_angstrom": [[-4.39, -10.242, 5.5], [-4.39, -7.316, 5.5], [-4.39, -4.39, 5.5], [-4.39, -1.464, 5.5], [-7.316, -10.242, 5.5], [-1.464, -7.316, 5.5], [-1.464, -4.39, 5.5], [-1.464, -1.464, 5.5], [-4.39, -13.168, 5.5], [-7.316, -13.168, 5.5], [-5.853, -11.705, 5.676], [-5.853, -8.779, 5.676], [-5.853, -5.853, 5.676], [-5.853, -2.926, 5.676], [-2.927, -11.705, 5.676], [-2.927, -8.779, 5.676], [-2.927, -5.853, 5.676], [-2.927, -2.926, 5.676], [-2.927, -0.0, 5.676], [-0.0, -0.0, 5.676], [-5.852, -11.705, 7.616], [-5.852, -8.778, 7.616], [-5.852, -5.852, 7.616], [-5.852, -2.926, 7.616], [-2.926, -11.705, 7.616], [-2.926, -8.778, 7.616], [-2.926, -5.852, 7.616], [-2.926, -2.926, 7.616], [-2.926, 0.0, 7.616], [0.0, 0.0, 7.616], [-4.389, -10.242, 7.616], [-4.389, -7.316, 7.616], [-4.389, -4.389, 7.616], [-4.389, -1.463, 7.616], [-7.316, -10.242, 7.616], [-1.463, -7.316, 7.616], [-1.463, -4.389, 7.616], [-1.463, -1.463, 7.616], [-4.389, -13.168, 7.616], [-7.316, -13.168, 7.616], [-4.39, -10.246, 9.691], [-4.389, -7.315, 9.692], [-4.389, -4.387, 9.693], [-4.39, -1.466, 9.691], [-7.318, -10.24, 9.692], [-1.466, -7.319, 9.694], [-1.466, -4.392, 9.693], [-1.465, -1.46, 9.691], [-4.39, -13.167, 9.692], [-7.317, -13.17, 9.689], [-5.86, -11.706, 9.628], [-5.852, -8.784, 9.628], [-5.857, -5.851, 9.628], [-5.862, -2.926, 9.629], [-2.923, -11.702, 9.63], [-2.931, -8.783, 9.632], [-2.925, -5.851, 9.633], [-2.921, -2.928, 9.632], [-2.929, -0.001, 9.629], [-0.0, 0.002, 9.628], [-5.856, -11.712, 11.81], [-5.855, -8.784, 11.812], [-5.855, -5.853, 11.812], [-5.855, -2.922, 11.812], [-2.929, -11.701, 11.799], [-2.929, -8.778, 11.788], [-2.929, -5.854, 11.786], [-2.929, -2.929, 11.79], [-2.928, -0.006, 11.8], [-0.002, 0.006, 11.808], [-4.387, -10.242, 11.619], [-4.384, -7.316, 11.619], [-4.384, -4.388, 11.621], [-4.386, -1.464, 11.619], [-7.324, -10.248, 11.622], [-1.474, -7.32, 11.625], [-1.473, -4.388, 11.625], [-1.47, -1.46, 11.621], [-4.391, -13.165, 11.62], [-7.318, -13.172, 11.617], [-11.679, -15.542, 14.309], [-8.753, -14.009, 14.262], [-11.705, -12.274, 14.257], [-11.688, -18.827, 14.361], [-8.762, -17.249, 14.233], [-11.687, -22.078, 14.362], [-14.608, -20.463, 14.223], [-8.776, -10.729, 14.317], [-14.61, -23.673, 14.229], [-8.991, -13.991, 17.29], [-6.066, -12.31, 17.294], [-8.996, -10.739, 17.327], [-8.997, -17.232, 17.278], [-11.925, -15.559, 17.318], [-9.004, -20.467, 17.271], [-11.934, -18.823, 17.349], [-9.001, -23.702, 17.273], [-11.935, -22.1, 17.35], [-11.278, -13.961, 20.007], [-8.352, -12.335, 20.007], [-11.278, -10.71, 20.007], [-11.278, -17.212, 20.007], [-8.352, -15.587, 20.007], [-11.278, -20.464, 20.007], [-8.352, -18.838, 20.007], [-11.278, -23.715, 20.007], [-8.352, -22.089, 20.007], [-10.113, -15.587, 22.707], [-7.187, -13.961, 22.707], [-10.113, -12.335, 22.707], [-10.113, -18.838, 22.707], [-13.04, -17.212, 22.707], [-10.113, -22.089, 22.707], [-13.04, -20.464, 22.707], [-7.187, -10.71, 22.707], [-13.04, -23.715, 22.707]]}, "work_of_adhesion_is_capped": "The calculated work to part is larger than the metal's own work of cohesion, so the work of adhesion is the latter. The work to part is the interface's, and a margin of under about 0.1 J/m² doesn't settle which would break first.", "notes_on_the_results": {"warnings": ["Relaxed from where they part, the two sides would give 1.33 J/m². The work to part is less, since a side lies lower when it's relaxed as it was first made."]}, "run_times": ["search of a film's placings with PET-MAD (116 atoms): 64 s on 16 vCPUs (AMD EPYC).", "r²SCAN+rVV10 relaxation of a slab, 5 runs (36 to 116 atoms): 41 to 1,772 s each on 16 vCPUs (AMD EPYC, Intel Xeon)."]}